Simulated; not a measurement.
{"formula": "Mn3N2", "space_group": "R-3c", "property": "magnetocrystalline anisotropy and orbital moments", "method": {"name": "r²SCAN with spin–orbit coupling, in the projected form, by second variation, summed by tetrahedra, without the spins' canting", "program": "dft", "known_error": "On 20 ferromagnetic metals in our tests, given their measured structures and orders, it had the measured easy direction for 16 and the anisotropy constant within a factor of two for 10, but another order can reverse its sign. r²SCAN has no unique form for spins that can tilt. On 60 random magnets with small cells, in the DFT code but with smearing, older PAW data and coarser k-meshes, the spin–orbit part in its multicollinear form, which we trust less, differed from the projected form's by a median of 21%, and had the other sign for 6."}, "notes": ["The anisotropy is for 0 K, and includes the dipolar energy.", "The remaining notes are on the crystal's structure and ground state.", "r²SCAN can give a metal moments that are too large, or that the real one lacks, and can choose the wrong order.", "r²SCAN's large moments on Mn made several metals' volumes over 5% too large in our tests."], "caution": "The crystal's structure or ground state is in some doubt; see the notes after the results.", "values": {"anisotropy_constant_MJ_per_m3": 0.76, "anisotropy_energy_meV_per_magnetic_atom": 0.085, "easy_axis": "[0.50 1 0.02]", "hard_axis": "a", "direction_is_clear_of_the_k_point_error": true}, "structure": {"cell": {"a": 5.073, "c": 14.455}, "sites": [["Mn", "18e", 0.324, 0, 0.25], ["N", "12c", 0, 0, 0.1556]], "relaxed_in": "r²SCAN", "starting_structure": "a calculated one from the Alexandria database"}, "ground_state": {"method": "r²SCAN", "program": "dft", "energy_above_hull_meV_per_atom": 115, "magnetic_order": "antiferromagnetic"}, "notes_on_the_results": {"notes": ["In the calculated order, spins are opposed in 2/3 of the Mn–Mn pairs at 2.85 Å and in 2/3 at 2.92 Å. The real crystal's pattern can be another.", "Spin–orbit coupling is added to the collinear state by second variation. In r²SCAN the spin moments within atomic spheres are Mn ±3.36 and ±3.24 μB.", "The easiest direction is [0.50 1 0.02]. Spins along [−0.09 −0.18 1] cost 0.085 meV per magnetic atom more, and along a, the hardest, 0.164. The barrier between the first two is K = 0.76 MJ/m³. The order has less symmetry than the crystal, and this is for the domain whose spins are reversed by the shortest step along [110] and kept by that along a.", "In meV per magnetic atom, the energy along [−0.09 −0.18 1] less that along [0.50 1 0.02] is made of +0.046 from spin–orbit coupling in second variation with smearing, +0.001 from removing the smearing and +0.038 from the dipolar fields between the atoms (without a sample's shape). Half the change in each element's spin–orbit energy is Mn +0.046, N +0.000. That splits what two elements cause together equally between them, and would add up to the first part if second order were exact.", "Orbital moments projected on orthogonalised (Löwdin) atomic orbitals are all under 0.002 μB.", "The dipolar part is summed over the spin density of the run without spin–orbit coupling. It leaves out each atom's field on itself, taking an atom to be all the points that lie nearest to it. With touching spheres as the atoms, it would be +0.039 meV per magnetic atom, in place of +0.038.", "In its projected form, r²SCAN sees the spin density only along the direction that is being tested, so a tilt of the spins away from that direction has no exchange field. Symmetry lets the spins cant when they lie along some of these directions. The projected form leaves out the energy of that canting, which can exceed the whole anisotropy, and reverse its sign.", "The finest k-mesh has 1,600 points. The directions' energies are summed on it by tetrahedra, which have no smearing but converge more slowly with the k-mesh. The density, the spin and orbital moments and the elements' shares have a Gaussian smearing of 0.1 eV. The PAW data and the cutoff, of 561 eV, are the defaults of the DFT code.", "The remaining notes are on the crystal's structure and ground state.", "The crystal lies 115 meV per atom above another structure of this formula, one from the Materials Project in space group I4/mmm.", "In its magnetic order, a distortion strains the crystal by up to 1.8% and shifts atoms by up to 0.05 Å, which is averaged out in the structure that is given."]}, "run_times": {"this_property": ["r²SCAN single point (20 atoms, 200 k-points, spin-polarised): 32 s on 8 vCPUs (Intel Xeon).", "NumPy and SciPy, dipolar sum over the spin density: 7 s on 8 vCPUs (Intel Xeon).", "r²SCAN single point with force-theorem magnetic anisotropy, continued from the converged state (20 atoms, 200 k-points, 1,600-point k-mesh for the non-self-consistent bands, spin-polarised): 9.6 min on 8 vCPUs (Intel Xeon).", "Together these used 82 vCPU-minutes."]}}